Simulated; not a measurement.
{"material": "amorphous Si₆₅La₂₅Al₁₀ oxide", "family": "silicate glasses and oxynitrides", "design": {"base": "Si", "second": "La", "second_percent": 25, "third": "Al", "third_percent": 10, "fourth": null, "fourth_percent": 0, "nitrogen": 0}, "nominal_atomic_percent": {"Al": 3.54, "La": 8.85, "O": 64.6, "Si": 23.01}, "method": "One cell of this glass, which learned potentials quenched from the melt and DFT then relaxed. One cell's values scatter about the glass's. Springs kept the hot anions from pairing. So fast a quench leaves more disorder than a real glass has, and the composition may really crystallise or unmix. VASP then calculated the cells in r²SCAN+rVV10 at one k-point, without spin. A cell counts as relaxed if no force is over 0.15 eV/Å. A learned potential proposes how the ions follow a strain or a field, and directions in which it slides are pinned. That can leave one cell's modulus a fifth too high. The moduli are Voigt's averages, an upper bound. Neighbours are counted within 1.32 times the cation's usual distance to its three nearest anions, and their means are over the cations. The mean bond length averages each kind of bond's median. The formation energy is from the elements' crystals and molecules, whose runs had their own cutoff and k-meshes, with no correction. The electrons' responses are plain r²SCAN's. The spectrum is of independent electrons on a finer mesh, with the empty bands raised by HSE06's shift. Tauc's line is fitted where α is 30,000 to 200,000 per cm, and no gap is given where it ends well below the cells' lowest transitions. The index is at 633 nm, from ε∞ in a finite field, with that spectrum's dispersion.", "check_against_measurements": {"summary": "Against measurements on dense films and bulk glasses of oxides and oxynitrides, this method's mean error, and its root-mean-square error in a change, were: density 1% low and 5% (45 cases); Young's modulus 18% low and 21% (29 cases); index 1% high and 3% (34 cases); dielectric constant κ 3% low and 37% (76 cases); Tauc gap 13% low and 23% (31 cases, and 1 with no value). Over amorphous materials of all sorts, they were 1% high and 2% for 50 bond lengths, and 1% high and 13% for 53 coordination numbers. No formation energy or thermal conductivity was compared.", "properties": {"density": {"bar": "met", "least_change_taken_as_resolved": "12%"}, "Young's modulus": {"bar": "missed, with an error in a change of 21% (23% among films), against a bar of 11% and 64% for predicting no change", "least_change_taken_as_resolved": "26%"}, "refractive index": {"bar": "missed, with an error in a change of 4.1% among films, against a bar of 3.5% and 19% for predicting no change", "least_change_taken_as_resolved": "7%"}, "dielectric constant κ": {"bar": "missed, with an error in a change of 37% (45% among films), against a bar of 15% and 90% for predicting no change", "least_change_taken_as_resolved": "57%"}, "Tauc gap": {"bar": "missed, with an error in a change of 23%, against a bar of 9% and 39% for predicting no change", "least_change_taken_as_resolved": "26%"}, "mean bond length": {"bar": "missed, with an error in a change of 2.7% among films, against a bar of 2% and 22% for predicting no change", "least_change_taken_as_resolved": "4%"}, "mean coordination number": {"bar": "missed, with an error in a change of 13% (15% among films), against a bar of 10% and 69% for predicting no change", "least_change_taken_as_resolved": "17%"}}}, "atoms_in_the_cell": {"Al": 4, "La": 8, "O": 64, "Si": 23}, "density_g_per_cm3": 3.423, "youngs_modulus_gpa": 78.428, "mean_coordination": 4.771, "mean_bond_length_angstrom": 1.957, "formation_energy_ev_per_atom": -3.197, "static_dielectric_constant": 7.547, "refractive_index": 1.639, "tauc_gap_ev": 6.396, "bulk_modulus_gpa": 57.54, "shear_modulus_gpa": 30.809, "electronic_dielectric_constant": 2.649, "hse06_gap_between_levels_at_gamma_ev": 6.063, "failures": [], "structure_from_the_learned_potential": {"cubic_cell_side_angstrom": 11.194, "positions_angstrom": {"Al": [[5.239, 6.205, 9.22], [3.25, 0.955, 3.338], [8.928, 4.297, 5.464], [4.878, 1.574, 8.958]], "La": [[4.484, 9.361, 8.088], [10.557, 4.053, 8.827], [6.937, 7.051, 5.7], [11.129, 1.296, 0.257], [8.306, 0.47, 8.701], [1.833, 10.301, 5.479], [1.756, 6.745, 9.774], [4.329, 4.261, 4.471]], "O": [[6.347, 1.699, 7.936], [10.536, 4.682, 6.249], [6.92, 7.785, 2.817], [8.196, 5.792, 1.869], [2.48, 9.674, 1.1], [3.758, 7.502, 1.167], [6.187, 5.513, 3.781], [0.738, 5.857, 0.412], [8.623, 8.075, 9.329], [2.719, 8.394, 6.548], [1.141, 3.401, 1.573], [9.996, 7.471, 2.952], [9.199, 1.377, 2.403], [10.723, 9.043, 5.13], [4.007, 5.671, 10.485], [2.385, 1.552, 5.026], [5.398, 9.003, 5.737], [3.268, 2.73, 2.887], [8.981, 7.32, 6.786], [7.569, 4.639, 6.532], [10.599, 1.283, 8.945], [4.194, 0.687, 1.875], [0.56, 6.596, 4.66], [4.112, 6.206, 5.625], [0.717, 2.323, 6.916], [1.757, 1.758, 9.419], [8.39, 10.025, 2.048], [9.084, 10.318, 6.973], [10.523, 4.874, 2.438], [1.692, 4.362, 9.393], [3.81, 6.749, 8.19], [5.037, 2.596, 5.723], [1.116, 8.754, 3.186], [4.297, 0.544, 7.505], [1.714, 5.95, 6.867], [6.279, 0.254, 5.695], [8.205, 9.097, 4.61], [6.736, 0.703, 1.261], [6.141, 4.78, 8.774], [8.97, 0.51, 11.147], [6.188, 10.174, 3.409], [5.041, 0.807, 10.461], [3.289, 8.747, 10.047], [1.298, 10.998, 7.567], [10.871, 6.688, 8.722], [3.12, 2.949, 0.09], [3.369, 4.988, 1.815], [3.967, 3.016, 8.817], [8.727, 2.73, 4.738], [9.578, 0.129, 4.63], [11.149, 2.134, 4.252], [6.043, 7.463, 10.26], [3.977, 10.901, 4.486], [1.738, 0.034, 3.088], [5.762, 5.787, 1.239], [10.414, 3.646, 11.169], [5.089, 9.797, 0.606], [0.035, 10.485, 1.259], [6.672, 9.836, 9.05], [8.426, 3.079, 8.527], [6.322, 7.506, 7.9], [1.565, 4.096, 5.075], [8.867, 5.641, 4.37], [8.655, 5.538, 8.726]], "Si": [[4.234, 6.002, 0.838], [2.675, 3.143, 9.713], [1.291, 10.02, 2.105], [8.294, 0.345, 1.412], [9.61, 1.618, 4.007], [0.827, 1.193, 8.152], [3.731, 8.944, 0.399], [0.069, 4.554, 1.025], [5.471, 1.34, 6.581], [7.556, 4.406, 8.164], [5.446, 10.322, 4.833], [1.14, 2.503, 5.305], [6.734, 6.196, 2.431], [9.343, 9.948, 5.468], [9.421, 5.934, 2.898], [2.763, 3.486, 1.564], [7.009, 8.255, 9.228], [5.237, 0.237, 0.78], [3.122, 6.823, 6.708], [7.478, 9.266, 3.127], [11.149, 7.937, 3.974], [9.342, 7.005, 8.304], [0.715, 5.374, 5.716]]}}, "structure_relaxed_by_dft": {"cubic_cell_side_angstrom": 11.191, "positions_angstrom": {"Al": [[5.241, 6.214, 9.215], [3.245, 0.96, 3.358], [8.917, 4.295, 5.467], [4.874, 1.567, 8.955]], "La": [[4.491, 9.357, 8.101], [10.555, 4.056, 8.813], [6.932, 7.062, 5.696], [11.139, 1.288, 0.243], [8.305, 0.482, 8.682], [1.833, 10.293, 5.475], [1.753, 6.755, 9.768], [4.346, 4.263, 4.462]], "O": [[6.338, 1.708, 7.934], [10.525, 4.69, 6.252], [6.911, 7.783, 2.808], [8.199, 5.797, 1.852], [2.489, 9.678, 1.114], [3.759, 7.499, 1.175], [6.197, 5.511, 3.771], [0.762, 5.848, 0.415], [8.619, 8.057, 9.35], [2.726, 8.399, 6.549], [1.141, 3.39, 1.576], [9.994, 7.469, 2.946], [9.18, 1.375, 2.416], [10.719, 9.023, 5.137], [4.002, 5.674, 10.473], [2.375, 1.542, 5.028], [5.414, 9.01, 5.748], [3.258, 2.729, 2.899], [8.97, 7.336, 6.789], [7.552, 4.653, 6.521], [10.595, 1.281, 8.939], [4.184, 0.694, 1.887], [0.568, 6.586, 4.651], [4.122, 6.206, 5.631], [0.712, 2.333, 6.916], [1.756, 1.757, 9.415], [8.38, 10.018, 2.024], [9.071, 10.315, 6.969], [10.52, 4.865, 2.432], [1.689, 4.361, 9.391], [3.808, 6.759, 8.194], [5.026, 2.586, 5.707], [1.118, 8.752, 3.188], [4.301, 0.533, 7.498], [1.713, 5.958, 6.871], [6.295, 0.264, 5.687], [8.204, 9.098, 4.595], [6.73, 0.717, 1.265], [6.132, 4.774, 8.782], [8.968, 0.518, 11.138], [6.184, 10.171, 3.405], [5.023, 0.802, 10.462], [3.287, 8.751, 10.055], [1.294, 10.99, 7.561], [10.863, 6.666, 8.718], [3.119, 2.944, 0.093], [3.367, 4.984, 1.809], [3.966, 3.011, 8.812], [8.717, 2.711, 4.77], [9.611, 0.117, 4.627], [11.142, 2.151, 4.25], [6.03, 7.471, 10.28], [3.982, 10.91, 4.5], [1.736, 0.037, 3.093], [5.761, 5.779, 1.227], [10.425, 3.638, 11.155], [5.096, 9.794, 0.623], [0.033, 10.477, 1.258], [6.68, 9.84, 9.055], [8.425, 3.078, 8.494], [6.317, 7.493, 7.926], [1.566, 4.1, 5.075], [8.867, 5.633, 4.364], [8.644, 5.534, 8.715]], "Si": [[4.23, 5.998, 0.832], [2.675, 3.141, 9.712], [1.292, 10.019, 2.111], [8.29, 0.353, 1.408], [9.609, 1.613, 4.015], [0.826, 1.194, 8.141], [3.735, 8.944, 0.412], [0.077, 4.546, 1.022], [5.471, 1.341, 6.573], [7.543, 4.408, 8.151], [5.452, 10.325, 4.835], [1.14, 2.508, 5.302], [6.735, 6.194, 2.414], [9.344, 9.936, 5.463], [9.421, 5.929, 2.891], [2.762, 3.481, 1.569], [7.009, 8.256, 9.253], [5.23, 0.242, 0.79], [3.126, 6.827, 6.709], [7.473, 9.264, 3.112], [11.148, 7.927, 3.972], [9.334, 7.001, 8.305], [0.715, 5.373, 5.72]]}}, "run_times": ["melt and quench on the learned potential PET-MAD-S 1.6 (with VASP's single points, to correct its pressure), 6 runs (99 to 104 atoms): 6,785 to 9,303 s each on 4 vCPUs (AMD EPYC).", "r²SCAN+rVV10 relaxation in VASP, 6 runs (99 to 104 atoms): 348 to 757 s each on 16 vCPUs (AMD EPYC, Intel Xeon).", "r²SCAN response to a field in VASP, 4 runs (99 to 104 atoms): 1,178 to 3,830 s each on 16 vCPUs (AMD EPYC, Intel Xeon).", "r²SCAN+rVV10 force constants in VASP, 4 runs (99 to 104 atoms): 703 to 1,180 s each on 16 vCPUs (AMD EPYC, Intel Xeon).", "r²SCAN+rVV10 elastic constants in VASP, 6 runs (99 to 104 atoms): 1,162 to 1,657 s each on 16 vCPUs (AMD EPYC, Intel Xeon).", "HSE06 levels in VASP, 4 runs (99 to 104 atoms): 199 to 418 s each on 16 vCPUs (AMD EPYC, Intel Xeon).", "r²SCAN optical spectrum in VASP, 4 runs (99 to 104 atoms): 700 to 1,193 s each on 16 vCPUs (AMD EPYC, Intel Xeon).", "r²SCAN response to a field in VASP (again, by damped steps, as the Born charges had missed their sum rule) (104 atoms): 1,356 s on 16 vCPUs (Intel Xeon)."]}